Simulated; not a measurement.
{"formula": "La3CoGa2O9", "space_group": "P-3m1", "property": "refractive index and optical absorption", "method": {"name": "r²SCAN+U by independent particles, moved to HSE06's gap, without excitons, local fields, phonons or spin–orbit coupling", "program": "dft"}, "notes": ["r²SCAN+U misplaces the f levels of La, so the transitions from or to them are unreliable.", "The onsets share the error of HSE06's gap. In our tests on eight compounds of Cr, Fe, Co or Ni without moments, HSE06's gap was always wider than the measured one, by 0.5 to 2.3 eV, about as much as it lay above plain r²SCAN's.", "The remaining notes are on the crystal's structure and ground state.", "In a compound of low-spin Fe, Co or Ni without moments, the gap in r²SCAN+U can be too wide as well as too narrow."], "caution": "Some of these results are doubtful; see the notes after them.", "structure": {"cell": {"a": 5.44, "c": 6.663}, "sites": [["La", "1a", 0, 0, 0], ["La", "2d", "1/3", "2/3", 0.3393], ["Co", "1b", 0, 0, 0.5], ["Ga", "2d", "1/3", "2/3", 0.8335], ["O", "3e", 0.5, 0, 0], ["O", "6i", 0.1649, 0.8351, 0.6637]], "relaxed_in": "r²SCAN+U (U = 2.3 eV on Co)", "starting_structure": "a calculated one from the Alexandria database"}, "values": {"refractive_index_at_long_wavelengths": 2.17, "electronic_permittivity": 4.71, "refractive_index_at_589_nm": 2.22, "refractive_index_at_589_nm_by_polarisation": {"across c": 2.22, "along c": 2.23}, "birefringence_at_long_wavelengths": 0.004, "birefringence_at_589_nm": 0.004, "abbe_number": 31, "onset_of_direct_absorption_at_1_per_μm_eV": 4.37, "onset_above_band_gap_eV": 0.27, "onset_of_direct_absorption_at_10_per_μm_eV": 4.96, "direct_absorption_at_589_nm_per_μm": 0, "efficiency_of_an_ideal_solar_cell_0.5_μm_thick_by_direct_absorption_percent": 0.0}, "ground_state": {"method": "r²SCAN+U", "program": "dft", "energy_above_hull_meV_per_atom": 26, "magnetic_order": "none"}, "notes_on_the_results": {"notes": ["The shift to HSE06's gap, of 1.31 eV, is probably set by d or f levels. It would then be false for the other transitions, and this spectrum far from the real one.", "Every transition is moved up by 1.31 eV, which makes the least direct gap 4.11 eV, as in HSE06. That is also its band gap.", "The transition across r²SCAN+U's least direct gap, at L, is forbidden or nearly so: its Kane energy 2|p|²/m is under 0.01 eV. The first transition at that point whose mean Kane energy is 1 eV or more lies 1.01 eV higher.", "Some polarisation reaches 1 per μm at 4.32 eV, and at 4.46 eV all of them do, a spread of 0.14 eV. By axis, it is first reached at 4.46 eV across c and 4.32 eV along c.", "Up to 11 eV, the mean ε₂, smoothed by 0.1 eV, has peaks of 4.0 at 5.6 eV, 5.7 at 7.1 eV and 6.9 at 8.8 eV.", "If this gap lies between the filled and the empty d levels of Co, HSE06 may overstate it, since in pyrite it sets such levels over 1 eV farther apart than GW does (Zhang and Jiang, 2021, Front. Chem. 9, 747972). The onsets would then be too high, and the index too low."], "on_the_method": {"known_error": "In our test on pyrite, in which so large a shift was set by d levels, this method put the edge of absorption over 1 eV too high."}}, "run_times": {"this_property": ["HSE06 single point with band energies (15 atoms, 72 k-points, bands at 1 k-point): 25 s on 16 vCPUs (Intel Xeon).", "r²SCAN+U single point with independent-particle optics (15 atoms, 288 k-points, 146 bands, k·p interpolation between the k-points): 3.1 min on 4 vCPUs (Intel Xeon).", "r²SCAN+U single point with independent-particle optics (15 atoms, 288 k-points, 1 k-point for the optics, 64 empty bands): 63 s on 4 vCPUs (Intel Xeon).", "Together these used 23 vCPU-minutes."]}}